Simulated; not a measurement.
{"formula": "La6SnGe", "space_group": "P4/mmm", "property": "magnetic moments under pressure", "method": {"name": "r²SCAN, from cells of slightly less and more volume with the shape and atoms relaxed, at 0 K", "program": "dft", "known_error": "In our tests of r²SCAN on three strongly magnetic metals, the net moment's fall with pressure was within 12% of the measured one in two of them, but three times too small in YFe₂, and in 29 crystals whose d ln m/d ln V was 1 or more, another meta-GGA found no magnetic order in half, and typically differed by a factor of two in the rest."}, "notes": ["The values leave out spin–orbit coupling."], "caution": "Some of these results are doubtful; see the notes after them.", "structure": {"cell": {"a": 4.964, "c": 9.946}, "sites": [["La", "1a", 0, 0, 0], ["La", "1b", 0, 0, 0.5], ["La", "4i", 0, 0.5, 0.2592], ["Sn", "1c", 0.5, 0.5, 0], ["Ge", "1d", 0.5, 0.5, 0.5]], "relaxed_in": "r²SCAN", "starting_structure": "a calculated one from the Alexandria database"}, "values": {"log_moment_slope_with_log_volume": null, "hydrostatic_bulk_modulus_GPa": 45.7}, "ground_state": {"method": "r²SCAN", "program": "dft", "energy_above_hull_meV_per_atom": 82, "magnetic_order": "ferromagnetic", "kind_of_order_is_decided_in_this_method": false}, "notes_on_the_results": {"notes": ["With 2% less and more volume (steps of 0.02 in ln V), and the shape and atoms relaxed, in the same magnetic order, the pressure changes by +0.96 and −0.87 GPa, which is a bulk modulus of 45.7 GPa. Each 1% of volume changes a by 0.34% and c by 0.33%.", "The integral of the spin density's size, which is 0.06 μB per atom, changes by −42.24% when squeezed and by +75.33% when stretched. Those make no single slope, as where the spin state changes. The squeezed side alone gives a d ln m/d ln V of 21.12 and the stretched side 37.67, and neither counts as a result.", "The remaining notes are on the crystal's structure and ground state.", "The magnetic order is undecided, since the lowest states are too close to rank with confidence. DFT often gives a metal weak moments that the real one lacks, so this one's may not be real."]}, "run_times": {"this_property": ["r²SCAN relaxation in a fixed cell, 9 runs (8 atoms, 384 k-points, spin-polarised): from 36 s (1 step) to 3.2 min (3 steps) on 16 vCPUs (Intel Xeon), summing to 12 min."]}}